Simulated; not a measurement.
{"formula": "Sr2OsN2", "space_group": "C2/m", "property": "band gap", "method": {"name": "HSE06, without phonons or spin–orbit coupling, but for the values that name the coupling", "program": "dft", "known_error": "In our tests on 13 compounds of Ru, Rh or Os without moments, to which it gave under 2.3 eV, HSE06's gap was always wider than the measured one, by 0.35 eV on average."}, "notes": ["HSE06's band edges were sought on its k-mesh, at points where the ground state's bands lie at or near their edges, and where its own levels pointed to a narrower gap. So a place that symmetry doesn't fix is usually taken from those bands, and is only rough.", "The change that spin–orbit coupling makes to the gap is from HSE06 made self-consistent with it.", "Coordinates of k are in the reciprocal axes of the conventional cell."], "values": {"band_gap_eV": 0.19, "gap_type": "indirect", "valence_top_at": "near k = (0.4, 0, −0.4)", "conduction_bottom_at": "zone-boundary point k = (1, 0, −0.5)", "least_direct_gap_eV": 0.39, "least_direct_gap_at": "near k = (0.71, 0, −0.54)", "band_gap_with_spin_orbit_eV": 0.23, "valence_top_with_spin_orbit_at": "near k = (0.48, 0, −0.53)", "least_direct_gap_with_spin_orbit_eV": 0.42}, "structure": {"cell": {"a": 11.474, "b": 5.302, "c": 6.944, "beta": 120.21}, "sites": [["Sr", "4i", 0.0336, 0, 0.2839], ["Sr", "4i", 0.3221, 0, 0.8746], ["Os", "4i", 0.3724, 0, 0.375], ["N", "4i", 0.1982, 0, 0.1317], ["N", "4i", 0.4904, 0, 0.722]], "relaxed_in": "r²SCAN", "starting_structure": "a guess, made by putting other elements into a known structure and scaling its cell"}, "ground_state": {"method": "r²SCAN", "program": "dft", "energy_above_hull_meV_per_atom": 138, "band_gap_eV": 0.0, "band_gap_with_spin_orbit_eV": 0.0, "magnetic_order": "none"}, "run_times": {"this_property": ["HSE06 single point with band energies, 7 runs (10 atoms): from 10 s (60 k-points, bands at 6 k-points) to 32 s (100 k-points, bands at 11 k-points) on 16 vCPUs, summing to 2.9 min.", "HSE06 single point, 2 runs (10 atoms): 17 s (60 k-points) and 25 s (100 k-points) on 16 vCPUs (Intel Xeon).", "r²SCAN+SOC single point with band energies (10 atoms, 160 k-points, with a search for the band edges over many further k-points): 27 s on 16 vCPUs (Intel Xeon).", "HSE06+SOC single point with band energies, 3 runs (10 atoms, 60 k-points): from 4.5 min (bands at 2 k-points) to 6.5 min (bands at 11 k-points) on 16 vCPUs (Intel Xeon), summing to 16 min.", "Together these used 5.2 vCPU-hours."]}}